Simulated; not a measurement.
{"formula": "C32H16Cl2N8Sn", "space_group": "P-1", "property": "spin–orbit splittings at the band edges", "method": {"name": "r²SCAN with spin–orbit coupling", "program": "dft", "known_error": "In our tests on 11 semiconductors with no atom heavier than tellurium, r²SCAN's split-off energies were typically 5% under the measured ones (in Carrier and Wei, arXiv:cond-mat/0403409), while its gaps are usually too narrow, and its spin splittings have had only one test against measurement (Sakano et al., arXiv:1205.3005)."}, "notes": ["The bands, and so the gap, were made self-consistent with spin–orbit coupling, with no atom moved.", "The crystal has an inversion, which with time reversal keeps every level twofold, so no band's spins are split.", "Coordinates of k are in the reciprocal axes of the conventional cell."], "caution": "The crystal's structure or ground state is in some doubt; see the notes after the results.", "values": {"r²SCAN_gap_without_the_coupling_eV": 1.07, "r²SCAN_gap_with_the_coupling_eV": 1.07, "valence_top_at": "Γ", "conduction_bottom_at": "zone-boundary point k = (0.5, 0, 0.5)", "valence_spin_splitting_meV": 0, "valence_spin_splitting_coefficient_α_eV_Å": 0, "conduction_spin_splitting_meV": 0, "conduction_spin_splitting_coefficient_α_eV_Å": 0}, "structure": {"cell": {"a": 7.098, "b": 8.571, "c": 11.047, "alpha": 74.28, "beta": 79.37, "gamma": 84.19}, "sites": [["Sn", "1a", 0, 0, 0], ["C", "2i", 0.0001, 0.2161, 0.1772], ["C", "2i", 0.0312, 0.6739, 0.6232], ["C", "2i", 0.064, 0.7806, 0.6909], ["C", "2i", 0.1082, 0.7078, 0.4943], ["C", "2i", 0.1751, 0.9168, 0.6313], ["C", "2i", 0.1792, 0.003, 0.7273], ["C", "2i", 0.1844, 0.3156, 0.9726], ["C", "2i", 0.2183, 0.8428, 0.435], ["C", "2i", 0.2539, 0.9484, 0.5029], ["C", "2i", 0.2597, 0.2269, 0.7923], ["C", "2i", 0.3085, 0.4321, 0.8802], ["C", "2i", 0.3558, 0.376, 0.769], ["C", "2i", 0.3799, 0.5744, 0.886], ["C", "2i", 0.4535, 0.3976, 0.3316], ["C", "2i", 0.4763, 0.4594, 0.6631], ["C", "2i", 0.4992, 0.6589, 0.7786], ["N", "2i", 0.0752, 0.917, 0.8383], ["N", "2i", 0.1123, 0.3219, 0.091], ["N", "2i", 0.161, 0.198, 0.9143], ["N", "2i", 0.2653, 0.1402, 0.7083], ["H", "2i", 0.0527, 0.4309, 0.3291], ["H", "2i", 0.0838, 0.6287, 0.4375], ["H", "2i", 0.276, 0.8644, 0.3342], ["H", "2i", 0.3398, 0.0524, 0.4574], ["H", "2i", 0.3433, 0.6189, 0.9708], ["H", "2i", 0.3611, 0.3287, 0.4143], ["H", "2i", 0.4434, 0.2295, 0.2191], ["H", "2i", 0.4855, 0.5881, 0.4199], ["Cl", "2i", 0.2799, 0.8515, 0.0897]], "relaxed_in": "r²SCAN+rVV10", "starting_structure": "a measured one from the Crystallography Open Database"}, "ground_state": {"method": "r²SCAN+rVV10", "program": "dft", "energy_above_hull_meV_per_atom": 215, "magnetic_order": "none"}, "notes_on_the_results": {"notes": ["Without the coupling, neither edge is a threefold level that lies clear of the other bands, so no split-off energy is given.", "The remaining notes are on the crystal's structure and ground state.", "Its volume ends 5% smaller than in the measured structure from which it began. The calculation leaves out thermal and zero-point expansion.", "In our tests on crystals of molecules, so narrow a gap in r²SCAN+rVV10 was typically 25 to 40% narrower than HSE06's, which may itself be too narrow."]}, "run_times": {"this_property": ["r²SCAN single point, 2 runs (59 atoms): 13 s (18 k-points) and 44 s (72 k-points) on 16 vCPUs (Intel Xeon).", "r²SCAN single point with band energies, 3 runs (59 atoms, 18 k-points): from 17 s (bands at 15 k-points) to 38 s (bands at 95 k-points) on 16 vCPUs (Intel Xeon), summing to 78 s.", "r²SCAN+SOC single point with band energies (59 atoms, 18 k-points, with a search for the band edges over many further k-points): 44 s on 16 vCPUs (Intel Xeon).", "Together these used 48 vCPU-minutes."]}}